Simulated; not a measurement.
{"formula": "V6NiIr", "space_group": "Pm-3", "property": "Bader charges", "method": {"name": "r²SCAN, with Bader's analysis of the density", "program": "our DFT code", "known_error": "In our tests on over 100 crystals, our DFT code's and VASP's mean charges of an element differed by 0.01 e in the median, and by about 0.3 e at most, in perchlorates, where our DFT code's match a calculation with all the electrons."}, "notes": ["A Bader charge is not an oxidation state: in a salt it's usually smaller, and in an alloy it also counts how the atoms share the space.", "Our own script averages the atoms' charges, and gives any maximum of the density on a bond between two like atoms of a non-metal or metalloid to those atoms.", "Electrons between the atoms, as in an electride, count as an atom's unless the density has a maximum there.", "The values leave out spin–orbit coupling."], "structure": {"cell": {"a": 4.701}, "sites": [["V", "6f", 0.2466, 0, 0.5], ["Ni", "1a", 0, 0, 0], ["Ir", "1b", 0.5, 0.5, 0.5]], "relaxed_in": "r²SCAN", "starting_structure": "a calculated one, made by putting other elements into a structure from the Materials Project or the Crystallography Open Database and relaxing it with the learned potential PET-OMat"}, "values": {"mean_charges_e": {"V": 0.66, "Ni": -1.45, "Ir": -2.48}, "mean_basin_volumes_Å3": {"V": 10.9, "Ni": 16.1, "Ir": 22.3}}, "ground_state": {"method": "r²SCAN", "program": "our DFT code", "energy_above_hull_meV_per_atom": 11, "magnetic_order": "none"}, "run_times": {"this_property": ["Our DFT code, r²SCAN single point with Bader charges (8 atoms, 864 k-points): 21 s on 4 vCPUs (AMD EPYC)."]}}